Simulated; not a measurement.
{"formula": "CsLi2SbS4", "space_group": "I-42m", "property": "Bader charges", "method": {"name": "r²SCAN+rVV10, with Bader's analysis of the density", "program": "our DFT code", "known_error": "In our tests on over 100 crystals, our DFT code's and VASP's mean charges of an element differed by 0.01 e in the median, and by about 0.3 e at most, in perchlorates, where our DFT code's match a calculation with all the electrons."}, "notes": ["A Bader charge is not an oxidation state: in a salt it's usually smaller, and in an alloy it also counts how the atoms share the space.", "Our own script averages the atoms' charges, and gives any maximum of the density on a bond between two like atoms of a non-metal or metalloid to those atoms.", "The values leave out spin–orbit coupling.", "The remaining notes are on the crystal's structure and ground state.", "The gap in r²SCAN+rVV10 is typically 20 to 30% too narrow, by our tests."], "structure": {"cell": {"a": 6.896, "c": 8.846}, "sites": [["Cs", "2a", 0, 0, 0], ["Li", "4d", 0, 0.5, 0.25], ["Sb", "2b", 0, 0, 0.5], ["S", "8i", 0.1929, 0.1929, 0.3419]], "relaxed_in": "r²SCAN+rVV10", "starting_structure": "a calculated one from the Alexandria database"}, "values": {"mean_charges_e": {"Cs": 0.78, "Li": 0.91, "Sb": 1.68, "S": -1.07}, "mean_basin_volumes_Å3": {"Cs": 33.8, "Li": 4.5, "Sb": 18.7, "S": 37.2}}, "ground_state": {"method": "r²SCAN+rVV10", "program": "our DFT code", "energy_above_hull_meV_per_atom": 50, "magnetic_order": "none"}, "run_times": {"this_property": ["Our DFT code, r²SCAN+rVV10 single point with Bader charges (8 atoms, 192 k-points): 21 s on 4 vCPUs (Intel Xeon)."]}}